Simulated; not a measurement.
{"formula": "Cs2HgSnCl6", "space_group": "Fm-3m", "property": "refractive index and optical absorption", "method": {"name": "r²SCAN+rVV10 by independent particles, moved to HSE06's gap, without excitons, local fields, phonons or spin–orbit coupling", "program": "dft", "known_error": "In our tests on 54 crystals with direct gaps over 1.2 eV, it missed the refractive index measured below the gap by 3% on average, while Abbe numbers were about a quarter too high, and absorption near the edge was often only half the measured."}, "notes": ["The onsets share the error of HSE06's gap. In our tests on 31 oxides and halides of Zn, Cd, Ga, In, Ge, Sn or Sb, HSE06's gap was nearly always narrower than the measured one, by 0.55 eV on average.", "Coordinates of k are in the reciprocal axes of the conventional cell."], "caution": "Some of these results are doubtful; see the notes after them.", "values": {"refractive_index_at_long_wavelengths": 2.24, "electronic_permittivity": 5.03, "refractive_index_at_589_nm": 5.17, "abbe_number": null, "onset_of_direct_absorption_at_1_per_μm_eV": 2.1, "onset_above_band_gap_eV": 0.91, "onset_of_direct_absorption_at_10_per_μm_eV": 2.1, "direct_absorption_at_589_nm_per_μm": 42, "efficiency_of_an_ideal_solar_cell_0.5_μm_thick_by_direct_absorption_percent": 9.8}, "structure": {"cell": {"a": 10.781}, "sites": [["Cs", "8c", 0.25, 0.25, 0.25], ["Hg", "4a", 0, 0, 0], ["Sn", "4b", 0.5, 0.5, 0.5], ["Cl", "24e", 0.2466, 0, 0]], "relaxed_in": "r²SCAN+rVV10", "starting_structure": "a calculated one from the Alexandria database"}, "ground_state": {"method": "r²SCAN+rVV10", "program": "dft", "energy_above_hull_meV_per_atom": 88, "magnetic_order": "none"}, "notes_on_the_results": {"notes": ["Every transition is moved up by 0.56 eV, which makes the least direct gap 2.10 eV, as in HSE06. The band gap in HSE06 is 1.18 eV, and without phonons nothing is absorbed between the two.", "The transition across r²SCAN+rVV10's least direct gap, at a point near k = (0.81, 0.33, 0.33), is allowed: its Kane energy 2|p|²/m is 2.71 eV, as a mean over polarisations.", "Up to 9 eV, the mean ε₂, smoothed by 0.1 eV, has peaks of 13 at 2.2 eV, 4.8 at 4.8 eV and 2.5 at 6.6 eV.", "Light of 589 nm lies above the direct gap, so the index there is the real part of a complex one, which we haven't tested and which can change fast with the wavelength. The index doesn't rise from 656 nm to 486, where it is 3.06 and 1.18, so it has no Abbe number.", "Sunlight (AM1.5G) offers 40.8 mA/cm² above the band gap of 1.18 eV, of which a film 500 nm thick on a mirror, with no reflection at its front, absorbs 12.4 by direct transitions. With only the radiative loss of a perfect absorber with that gap, a film's efficiency would be 9.8%. With so indirect a gap a real film also absorbs with a phonon's help, as silicon does, and could be far more efficient.", "The remaining notes are on the crystal's structure and ground state.", "At its size, the gap in r²SCAN+rVV10 is typically 20 to 40% too narrow, by our tests, and can be under half the real one."]}, "run_times": {"this_property": ["HSE06 single point with band energies (10 atoms, 4×4×4 k-mesh, bands at 1 k-point): 21 s on 16 vCPUs (Intel Xeon).", "r²SCAN+rVV10 single point with independent-particle optics (10 atoms, 5×5×5 k-mesh, 102 bands, k·p interpolation between the k-points): 36 s on 4 vCPUs (Intel Xeon).", "r²SCAN+rVV10 single point with independent-particle optics (10 atoms, 5×5×5 k-mesh, 1 k-point for the optics, 20 empty bands): 27 s on 4 vCPUs (Intel Xeon).", "Together these used 9.8 vCPU-minutes."]}}